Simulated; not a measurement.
{"title": "On GaF₃(01-12) with one added GaF₃ unit, one Ga atom takes 1 Cl in exchange for the surface's halide", "sort": "ligand exchange", "process": "A model of a step in thermal atomic layer etching. Materials and reagents are varied systematically, so this pair needn't be a known or workable etch.", "surface": "GaF₃(01-12) with one added GaF₃ unit. The reacting atom is the added Ga. It starts with 6 F as neighbours, of which 1 F is terminal.", "notation": "Each energy is that of its equation's right side less the left, so it's negative where energy is released. What isn't in square brackets is a gas.", "series": [{"series": "On fluorides and fluorinated surfaces, a metal atom takes 1 Cl in exchange for the surface's halide", "what_changes": "the surface", "here": "GaF₃(01-12) with one added GaF₃ unit"}, {"series": "On surfaces of GaF₃, a metal atom takes 1 Cl in exchange for the surface's halide", "what_changes": "the face or the site", "here": "GaF₃(01-12) with one added GaF₃ unit"}, {"series": "On GaF₃(01-12) with one added GaF₃ unit, one Ga atom takes 1 of an anionic ligand in exchange for the surface's halide", "what_changes": "the ligand", "here": "Cl"}, {"series": "On GaF₃(01-12) with one added GaF₃ unit, one Ga atom takes one Cl after another", "what_changes": "their number", "here": 1}], "method": {"slab": "The slab was cut from the crystal, at r²SCAN+rVV10's lattice, as a stoichiometric and nonpolar one whose ending the learned potential PET-MAD chose. Both its sides were relaxed in r²SCAN+rVV10 before its lowest atoms were held. One formula unit was then put on top, in the lowest place that the potential found, as a model of a rough surface. For this record DFT relaxed all but the 56 held atoms of the slab's 196 (Ga₄₉F₁₄₇), in a periodic cell of 14.21 by 14.21 Å at 86° (2.01 nm²) that is 32.5 Å high.", "dft": "Plane-wave PAW DFT in our DFT code, with a cutoff of 570 eV (around which the plane waves fade out), the Γ point alone, Gaussian smearing of 0.02 eV and a dipole correction. Each gas is one molecule in a box, at the same cutoff. Structures were converged on r²SCAN+rVV10's own forces, to 0.03 eV/Å unless a doubt says otherwise, by our optimiser, in which a learned potential only chooses the next point. Each energy is then a single point with a search for lower electronic states, magnetic ones included. The values in HSE06-D3(BJ), rev-vdW-DF2, RPBE and ωB97M-V are such single points on r²SCAN+rVV10's structures, and not those methods' own minima or saddles. RPBE has no dispersion term, so can put a state that dispersion binds, as it does a large adsorbed molecule, far too high.", "search": "Each changed surface was searched with the potential PET-MAD-S 1.6, learned from r²SCAN without spin, with D3(BJ) added, in 144 to 480 relaxations from random starts, short hot dynamics, ligands placed anew and hops of anions. Only forms in which every ligand is whole and bonded to the reacting atom, and no other metal atom has moved by over 1.6 Å, were counted. Those counts include a deeper search, from new starts and with more moves of anions, for the surface without its Ga atom and 3 F. The vacancy was also searched without the limit on moves, which gained 0.1 eV at most. Molecules' shapes and spins were searched with the learned potential OrbMol-v2. DFT relaxed the lowest one or few of each, and its own lowest is given. A lower form may exist.", "crystal": "The bulk crystal is GaF₃ in the space group R-3c, relaxed in r²SCAN+rVV10, with a 5×5×5 mesh of k-points."}, "known_errors": ["This sort missed our check against the temperatures at which chlorosilanes and TiCl₄ begin to etch fluoride powders, which tests only an order. Over 17 cases, the energy of an atom's whole removal from one flat face in r²SCAN+rVV10 put 28 of 38 like pairs (74%) in the measured order, where the mark was 75% and chance gives 50%. Those cases rest on seven slabs, and no other ligand or sort of surface was tested.", "A search with twice the effort and another seed led DFT to a form of one of the changed surfaces over 0.1 eV lower in 11 of 46 repeated cases (by up to 1.33 eV). Those repeats were made without any deeper search. On halides, slabs with 1.5 to 2.1 times the atoms changed 12 cases' energies by 0.076 eV on average (2.1% of their mean size), and by at most 0.22. VASP, on the same structures and where it found the same total moments, changed 26 cases' energies by 0.035 eV on average (1.3% of their mean size), and by at most 0.18. A finer k-mesh changed 24 cases' energies by 0.007 eV on average (0.2% of their mean size), and by at most 0.08.", "With two or more ligands on the atom, one search alone can miss a far lower form. ", "Molecules and crystals passed our check of the changes between like cases, against measured or tabulated enthalpies, which include the vibrations that these energies lack. r²SCAN+rVV10's mean errors, with their shares of the enthalpies' mean size, were 0.17 eV (5%) for 19 sublimations of halides, 0.10 eV (9%) for 13 gaseous dimers and adducts, 0.31 eV (33%) for 9 gas reactions that each exchange two to four F for Cl (half of it from InF₃ alone) and 0.33 eV (35%) for 4 reactions that form gaseous acetylacetonates. In the first two groups its values mostly lie above the enthalpies. On r²SCAN+rVV10's structures the four shares were 4, 8, 50 and 52% in HSE06-D3(BJ); 11, 10, 39 and 46% in rev-vdW-DF2; 43, 42, 41 and 53% in RPBE; 4, 5, 35 and 24% in ωB97M-V.", "Energies are electronic ones, extrapolated to no smearing, with no zero-point, thermal or entropy terms and no spin–orbit coupling. They hold for this slab and coverage, and the slab's size wasn't varied for this case.", "These are differences between minima. No barrier was calculated, nor any decomposition of the ligands, and each gas is the one written molecule, though some would condense or form larger ones."], "values": [{"quantity": "energy to take up the last ligand from its acid", "definition": "[the starting surface] + HCl → [the surface with 1 Cl on its Ga atom and 1 F fewer] + HF", "eV": {"r²SCAN+rVV10": -0.31, "HSE06-D3(BJ)": -0.41, "rev-vdW-DF2": -0.34, "ωB97M-V": -0.36}}, {"quantity": "energy for the atom to leave with its ligands", "definition": "[the surface with 1 Cl on its Ga atom and 1 F fewer] → [the surface without its Ga atom and 3 F] + GaF₂Cl", "eV": {"r²SCAN+rVV10": 2.89, "HSE06-D3(BJ)": 2.43, "rev-vdW-DF2": 2.09, "RPBE": 0.88, "ωB97M-V": 2.73}, "agreement": "The 4 methods with dispersion agree on the sign, and span 0.80 eV, or 28% of r²SCAN+rVV10's value. RPBE, without dispersion, has the same sign as r²SCAN+rVV10."}, {"quantity": "energy for the atom to leave as its plain halide", "definition": "[the starting surface] → [the surface without its Ga atom and 3 F] + GaF₃", "eV": {"r²SCAN+rVV10": 3.0, "HSE06-D3(BJ)": 2.49, "rev-vdW-DF2": 2.16, "RPBE": 0.95, "ωB97M-V": 2.8}, "agreement": "The 4 methods with dispersion agree on the sign, and span 0.84 eV, or 28% of r²SCAN+rVV10's value. RPBE, without dispersion, has the same sign as r²SCAN+rVV10."}, {"quantity": "energy of the whole removal from this site", "definition": "[the starting surface] + HCl → [the surface without its Ga atom and 3 F] + GaF₂Cl + HF", "eV": {"r²SCAN+rVV10": 2.58, "HSE06-D3(BJ)": 2.01, "rev-vdW-DF2": 1.75, "RPBE": 0.55, "ωB97M-V": 2.37}, "agreement": "The 4 methods with dispersion agree on the sign, and span 0.83 eV, or 32% of r²SCAN+rVV10's value. RPBE, without dispersion, has the same sign as r²SCAN+rVV10."}, {"quantity": "energy of the whole removal from the bulk crystal", "definition": "[one Ga atom's share of the bulk crystal] + HCl → GaF₂Cl + HF", "eV": {"r²SCAN+rVV10": 2.51, "HSE06-D3(BJ)": 2.06, "rev-vdW-DF2": 1.81, "RPBE": 0.74, "ωB97M-V": 2.32}, "agreement": "The 4 methods with dispersion agree on the sign, and span 0.70 eV, or 28% of r²SCAN+rVV10's value. RPBE, without dispersion, has the same sign as r²SCAN+rVV10."}, {"quantity": "dimerisation energy of the product", "definition": "2 GaF₂Cl → (GaF₂Cl)₂", "eV": {"r²SCAN+rVV10": -1.84, "HSE06-D3(BJ)": -1.64, "rev-vdW-DF2": -1.48, "RPBE": -1.11, "ωB97M-V": -1.74}, "agreement": "The 4 methods with dispersion agree on the sign, and span 0.36 eV, or 20% of r²SCAN+rVV10's value. RPBE, without dispersion, has the same sign as r²SCAN+rVV10."}, {"quantity": "energy to take up the last ligand from another reagent", "definition": "[the starting surface] + SiCl₄ → [the surface with 1 Cl on its Ga atom and 1 F fewer] + SiFCl₃", "eV": {"r²SCAN+rVV10": -0.85, "HSE06-D3(BJ)": -0.85, "rev-vdW-DF2": -0.82, "ωB97M-V": -0.88}}, {"quantity": "energy of the whole removal from this site by that reagent", "definition": "[the starting surface] + SiCl₄ → [the surface without its Ga atom and 3 F] + GaF₂Cl + SiFCl₃", "eV": {"r²SCAN+rVV10": 2.04, "HSE06-D3(BJ)": 1.58, "rev-vdW-DF2": 1.28, "RPBE": 0.09, "ωB97M-V": 1.85}, "agreement": "The 4 methods with dispersion agree on the sign, and span 0.76 eV, or 37% of r²SCAN+rVV10's value. RPBE, without dispersion, has the same sign as r²SCAN+rVV10."}], "states": {"about": "All of these are r²SCAN+rVV10's, unless a key names another method. An atom's number is its place in the cell, and a bonded neighbour is any atom within about 1.3 times the sum of the covalent radii. A slab's gap and edges are those of the whole thin slab at its k-points, surface states and underside included, so they aren't the material's own. Where a molecule has no bound empty level, its LUMO is a state of its box. The dipole is the whole cell's, and is positive where its positive end is on top. Numbers differ from state to state. Positions are those of the reacting atom, its ligands and their bonded neighbours, or of the atoms around a vacancy, with the vacuum along +z.", "each": [{"state": "the starting surface", "formula": "Ga₄₉F₁₄₇", "bonded_neighbours_Å": {"Ga193": "F195 1.72, F194 1.91, F196 1.93, F177 1.97, F184 1.98, F172 2.29"}, "bonds_that_tie_it_to_the_surface_Å": {"Ga193": [1.91, 1.93, 1.97, 1.98, 2.29]}, "bader_charges_e": {"Ga193": 2.18}, "gap_eV": {"r²SCAN+rVV10": 4.47, "HSE06-D3(BJ)": 6.02}, "band_edges_from_the_vacuum_eV": {"r²SCAN+rVV10": {"highest_filled": -10.18, "lowest_empty": -5.71}, "HSE06-D3(BJ)": {"highest_filled": -11.37, "lowest_empty": -5.35}}, "dipole_e_Å": 0.08, "positions_Å": "F172 0.56 9.53 14.96; F177 -1.67 8.30 16.71; F184 1.10 10.98 16.79; Ga193 -0.15 9.48 17.13; F194 -1.40 10.79 16.54; F195 -0.20 9.50 18.85; F196 1.08 8.05 16.71"}, {"state": "the surface with 1 Cl on its Ga atom and 1 F fewer", "formula": "Ga₄₉ClF₁₄₆", "other_starts_relaxed_by_dft_lie_higher_by_eV": [0.0, 0.15, 0.15], "bonded_neighbours_Å": {"Ga192": "F193 1.92, F195 1.93, F194 1.99, F183 1.99, Cl196 2.09"}, "bonds_that_tie_it_to_the_surface_Å": {"Ga192": [1.92, 1.93, 1.99, 1.99]}, "ligands'_bonds_to_metal_atoms_Å": ["Cl: Cl196–Ga192 2.09"], "rise_from_its_starting_place_Å": 0.09, "bader_charges_e": {"Ga192": 2.03, "Cl196": -0.53}, "gap_eV": {"r²SCAN+rVV10": 3.4, "HSE06-D3(BJ)": 4.46}, "band_edges_from_the_vacuum_eV": {"r²SCAN+rVV10": {"highest_filled": -8.92, "lowest_empty": -5.52}, "HSE06-D3(BJ)": {"highest_filled": -9.61, "lowest_empty": -5.15}}, "dipole_e_Å": 0.29, "positions_Å": "F183 1.09 10.96 16.79; Ga192 -0.17 9.48 17.22; F193 -1.40 10.78 16.54; F194 -1.69 8.31 16.72; F195 1.05 8.08 16.70; Cl196 -0.22 9.51 19.31"}, {"state": "HCl", "formula": "HCl", "bonded_neighbours_Å": {"H1": "Cl2 1.28"}, "bader_charges_e": {"H1": 0.29, "Cl2": -0.29}}, {"state": "HF", "formula": "HF", "bonded_neighbours_Å": {"H1": "F2 0.92"}, "bader_charges_e": {"H1": 0.72, "F2": -0.72}}, {"state": "the surface without its Ga atom and 3 F", "formula": "Ga₄₈F₁₄₄", "other_starts_relaxed_by_dft_lie_higher_by_eV": [0.28, 0.46], "bonded_neighbours_Å": {"F172": "Ga44 1.84, Ga48 1.94", "F184": "Ga48 1.74", "F177": "Ga15 1.74", "Ga44": "F173 1.83, F96 1.84, F172 1.84, F171 1.85, F175 1.85", "Ga29": "F78 1.83, F135 1.84, F116 1.84, F77 1.85, F97 1.85"}, "gap_eV": {"r²SCAN+rVV10": 4.49, "HSE06-D3(BJ)": 6.03}, "dipole_e_Å": 0.01, "positions_Å": "Ga29 -2.14 11.32 14.68; Ga44 1.17 7.77 14.68; F172 1.01 9.45 15.44; F177 -2.69 8.33 16.70; F184 1.10 11.87 16.70"}, {"state": "GaF₂Cl", "formula": "GaClF₂", "bonded_neighbours_Å": {"Ga1": "F2 1.72, F3 1.72, Cl4 2.08"}, "bader_charges_e": {"Ga1": 1.91, "F2": -0.7, "F3": -0.7, "Cl4": -0.52}, "homo_lumo_gap_eV": {"r²SCAN+rVV10": 6.06, "HSE06-D3(BJ)": 7.05}, "positions_Å": "Ga1 8.14 8.09 7.97; F2 8.77 8.44 6.41; F3 7.24 6.64 8.12; Cl4 8.46 9.36 9.60"}, {"state": "GaF₃", "formula": "GaF₃", "bonded_neighbours_Å": {"Ga1": "F4 1.72, F2 1.72, F3 1.72"}, "bader_charges_e": {"Ga1": 2.07, "F4": -0.69}}, {"state": "(GaF₂Cl)₂", "formula": "Ga₂Cl₂F₄", "bonded_neighbours_Å": {"Ga1": "F2 1.72, F3 1.90, F7 1.90, Cl4 2.08", "Ga5": "F6 1.72, F7 1.90, F3 1.90, Cl8 2.08"}, "bader_charges_e": {"Ga1": 1.96, "Ga5": 1.96, "F7": -0.74, "Cl8": -0.53}}, {"state": "SiCl₄", "formula": "SiCl₄", "bonded_neighbours_Å": {"Si1": "Cl3 2.02, Cl2 2.02, Cl5 2.02, Cl4 2.02"}, "bader_charges_e": {"Si1": 3.03, "Cl5": -0.76}}, {"state": "SiFCl₃", "formula": "SiCl₃F", "bonded_neighbours_Å": {"Si1": "F2 1.57, Cl3 2.01, Cl4 2.01, Cl5 2.01"}, "bader_charges_e": {"Si1": 3.14, "F2": -0.86, "Cl5": -0.76}}]}, "run_times": ["r²SCAN+rVV10 relaxation in our DFT code, with the learned potential PET-MAD choosing the steps, 11 runs (192 to 196 atoms): 109 to 380 s each on 16 vCPUs (AMD EPYC, Intel Xeon).", "r²SCAN+rVV10 single point in our DFT code, with a search for lower electronic states, 11 runs (192 to 196 atoms): 132 to 556 s each on 16 vCPUs (AMD EPYC, Intel Xeon).", "search for low forms with the learned potential PET-MAD and D3(BJ), 6 runs (192 to 196 atoms): 2,551 to 5,739 s each on 16 vCPUs (AMD EPYC, Intel Xeon).", "rev-vdW-DF2 single point in our DFT code, with a search for lower electronic states, 4 runs (192 to 196 atoms): 103 to 211 s each on 16 vCPUs (AMD EPYC, Intel Xeon).", "RPBE single point in our DFT code, with a search for lower electronic states, 4 runs (192 to 196 atoms): 83 to 273 s each on 16 vCPUs (AMD EPYC, Intel Xeon).", "HSE06-D3(BJ) single point in our DFT code, with a search for lower electronic states, 3 runs (192 to 196 atoms): 747 to 936 s each on 16 vCPUs (Intel Xeon).", "a run of our DFT code that needed more memory, 3 runs (192 to 196 atoms): 757 to 2,303 s each on 16 vCPUs (AMD EPYC, Intel Xeon).", "ωB97M-V single point in our DFT code, with a search for lower electronic states, 3 runs (192 to 196 atoms): 1,040 to 5,273 s each on 32 vCPUs (AMD EPYC, Intel Xeon).", "HSE06-D3(BJ) single point in our DFT code, with a search for lower electronic states (196 atoms): 23 s on one H100.", "ωB97M-V single point in our DFT code, with a search for lower electronic states (196 atoms): 73 s on one H100.", "search for a molecule's low forms with the learned potential OrbMol-v2, 7 runs (2 to 7 atoms): 9 to 18 s each on 8 vCPUs (AMD EPYC, Intel Xeon).", "r²SCAN+rVV10 relaxation of a molecule in our DFT code, with the learned potential OrbMol-v2 choosing the steps, 7 runs (2 to 8 atoms): 12 to 21 s each on 16 vCPUs (AMD EPYC).", "r²SCAN+rVV10 single point of a molecule in our DFT code, with a search for lower electronic states, 6 runs (2 to 5 atoms): 27 to 37 s each on 8 vCPUs (AMD EPYC).", "rev-vdW-DF2 single point of a molecule in our DFT code, with a search for lower electronic states, 6 runs (2 to 5 atoms): 18 to 26 s each on 8 vCPUs (AMD EPYC).", "RPBE single point of a molecule in our DFT code, with a search for lower electronic states, 6 runs (2 to 5 atoms): 9 to 12 s each on 8 vCPUs (AMD EPYC).", "HSE06-D3(BJ) single point of a molecule in our DFT code, with a search for lower electronic states, 6 runs (2 to 5 atoms): 17 to 28 s each on 8 vCPUs (AMD EPYC).", "ωB97M-V single point of a molecule in our DFT code, with a search for lower electronic states, 6 runs (2 to 5 atoms): 60 to 99 s each on 8 vCPUs (AMD EPYC).", "r²SCAN+rVV10 single point of a molecule in our DFT code, with a search for lower electronic states (8 atoms): 23 s on 16 vCPUs (AMD EPYC).", "rev-vdW-DF2 single point of a molecule in our DFT code, with a search for lower electronic states (8 atoms): 20 s on 16 vCPUs (AMD EPYC).", "RPBE single point of a molecule in our DFT code, with a search for lower electronic states (8 atoms): 10 s on 16 vCPUs (AMD EPYC).", "HSE06-D3(BJ) single point of a molecule in our DFT code, with a search for lower electronic states (8 atoms): 11 s on one H100.", "ωB97M-V single point of a molecule in our DFT code, with a search for lower electronic states (8 atoms): 19 s on one H200.", "r²SCAN+rVV10 single point of the bulk crystal in our DFT code, with a search for lower electronic states (8 atoms): 5 s on 16 vCPUs (AMD EPYC).", "rev-vdW-DF2 single point of the bulk crystal in our DFT code, with a search for lower electronic states (8 atoms): 5 s on 16 vCPUs (AMD EPYC).", "RPBE single point of the bulk crystal in our DFT code, with a search for lower electronic states (8 atoms): 4 s on 16 vCPUs (AMD EPYC).", "HSE06-D3(BJ) single point of the bulk crystal in our DFT code, with a search for lower electronic states (8 atoms): 56 s on 16 vCPUs (AMD EPYC).", "ωB97M-V single point of the bulk crystal in our DFT code, with a search for lower electronic states (8 atoms): 18 s on one H200."]}